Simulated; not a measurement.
{"material": "amorphous As₄₉Te₃₀Se₂₁", "nominal_atomic_percent": {"As": 49.0, "Se": 21.0, "Te": 30.0}, "how_its_cells_were_made": "A learned potential (a NEP) cooled 6 melts of about 100 atoms (starting temperature 1200 K) at 0.7 K/ps, under 0.3 GPa, and another, PET-MAD, annealed them. VASP, in r²SCAN+rVV10 without spin, then relaxed each glass's atoms and volume at 0 K. The melts were cooled under a load, which was chosen to bring six trial glasses near their measured densities. So fast a quench leaves more disorder than a real glass has, and the composition may really crystallise or unmix.", "cell": "Number 6 of 6. One cell's values scatter about the glass's.", "atoms_in_the_cell": {"As": 50, "Se": 21, "Te": 30}, "structure": {"method": "A learned potential's quench, last relaxed in r²SCAN+rVV10 by our DFT code.", "cubic_cell_side_angstrom": 14.506, "positions_angstrom": {"As": [[12.89, 7.13, 11.31], [13.33, 7.51, 6.01], [9.14, 4.1, 2.06], [6.57, 9.62, 7.51], [13.79, 6.79, 8.32], [13.54, 5.18, 5.14], [9.25, 2.46, 11.8], [2.35, 2.32, 9.23], [9.29, 9.55, 3.03], [4.62, 6.28, 12.82], [9.71, 8.11, 6.25], [10.57, 11.39, 6.06], [6.31, 11.73, 14.32], [5.32, 4.67, 1.03], [10.2, 4.53, 5.63], [8.76, 11.65, 0.2], [11.11, 1.24, 10.54], [12.77, 0.92, 2.04], [8.58, 6.21, 12.64], [6.54, 5.02, 11.88], [13.92, 0.53, 5.5], [13.72, 12.78, 11.72], [7.27, 7.81, 5.97], [3.47, 0.5, 10.53], [5.82, 8.16, 13.95], [10.41, 6.15, 7.51], [11.99, 12.04, 10.09], [14.06, 13.73, 0.75], [1.25, 8.07, 8.99], [12.35, 13.82, 3.98], [6.99, 11.61, 10.96], [2.97, 1.53, 6.95], [0.6, 10.65, 11.73], [8.46, 5.5, 8.93], [0.88, 7.95, 3.05], [0.51, 5.47, 3.21], [12.84, 13.39, 8.15], [5.11, 1.67, 3.06], [12.34, 1.24, 12.74], [5.05, 9.71, 4.53], [7.89, 3.69, 6.11], [1.79, 11.35, 8.03], [11.73, 6.46, 2.99], [4.29, 0.89, 14.09], [10.2, 13.46, 11.04], [5.45, 12.78, 1.87], [9.41, 5.95, 3.76], [0.89, 7.44, 11.37], [4.59, 3.49, 9.16], [2.97, 6.24, 9.18]], "Se": [[2.74, 1.76, 12.48], [8.11, 1.52, 4.99], [0.87, 13.3, 9.03], [10.14, 4.7, 11.44], [6.34, 3.81, 3.03], [5.7, 1.33, 9.72], [12.58, 8.62, 9.42], [4.57, 3.35, 6.77], [12.15, 1.97, 6.33], [3.46, 2.36, 1.37], [6.52, 11.29, 5.77], [1.6, 5.14, 10.83], [9.65, 9.94, 7.83], [10.3, 1.9, 13.91], [3.69, 11.0, 9.52], [10.41, 13.58, 6.91], [8.86, 9.29, 0.65], [8.52, 3.12, 8.36], [6.56, 6.16, 7.56], [6.62, 0.41, 1.67], [0.9, 8.55, 5.38]], "Te": [[6.75, 3.22, 13.78], [4.38, 7.88, 10.78], [8.41, 8.0, 10.73], [12.35, 8.63, 13.4], [9.12, 12.13, 2.87], [14.1, 12.19, 2.87], [3.48, 7.4, 2.71], [11.28, 5.2, 0.65], [13.21, 11.31, 6.53], [9.14, 10.42, 12.03], [12.17, 12.53, 13.85], [11.91, 9.07, 2.82], [0.92, 4.27, 6.79], [6.84, 6.83, 1.47], [13.28, 3.03, 8.33], [0.32, 9.63, 14.13], [2.76, 4.81, 4.35], [4.08, 8.86, 6.84], [13.5, 3.57, 12.18], [6.66, 13.65, 12.55], [13.94, 4.2, 0.3], [3.87, 9.46, 0.67], [2.97, 11.13, 3.8], [0.31, 1.86, 3.38], [10.0, 1.85, 3.27], [8.42, 12.96, 9.14], [2.65, 12.89, 5.91], [4.8, 14.19, 7.49], [3.11, 13.26, 0.68], [2.96, 11.8, 11.9]]}}, "density": {"method": "The volume that VASP's r²SCAN+rVV10 gave after the learned potential's quench.", "known_error": "It was about 4% under the measured density in 32 chalcogenide glasses and films.", "g_per_cm3": 5.02}, "thermal_conductivity": {"method": "Calculated by the harmonic theory of Allen and Feldman, in r²SCAN+rVV10 without spin, by our plane-wave PAW DFT code. That relaxed the cell's atoms again at its volume, to 0.003 eV/Å, and found its force constants by perturbation theory, at 300 eV and Γ. They were interpolated to 4×4×4 wavevectors, with the long-ranged forces of the Born charges. A mode's diffusivity sums its couplings to the others by the heat flux, and we gave that sum's delta function a Gaussian's standard deviation of 0.35 meV, which is four spacings of the lower half of the modes. The modes have Bose–Einstein statistics, and the structure is frozen at every temperature. Anharmonicity, the long free paths of sound waves, any electrons' heat and a film's interfaces are left out.", "known_error": "It usually reads low, and it failed its check on changes. For about 35 chalcogenide glasses and films at room temperature, it gave a median of about 0.75 of the measured value, and 0.6 to 1.15 for eight in ten. Most bulk selenides read about 0.7, as did Ge₂Sb₂Te₅, the best-measured film, while one laboratory's films and two Te-rich glasses mostly read high. It followed the changes among bulk Ge–Ga–Se glasses, but among like tellurides it did worse than assuming none. Other temperatures are unchecked, and many such glasses soften or crystallise below 600 K.", "at_300_k_w_per_m_k": 0.128, "along_x_y_and_z_at_300_k_w_per_m_k": [0.12, 0.139, 0.125], "by_temperature_w_per_m_k": {"100 K": 0.119, "150 K": 0.124, "200 K": 0.126, "250 K": 0.127, "300 K": 0.128, "400 K": 0.129, "500 K": 0.129, "600 K": 0.129}}, "dielectric_response": {"method": "Perturbation theory in r²SCAN+rVV10 by our DFT code, on one shifted k-point, with the ions' part from the harmonic modes at Γ. One soft mode can dominate that part in a cell.", "known_error": "These weren't checked against measurements, and defect levels in a quenched cell's gap can inflate them. In 99 chalcogenide cells the electronic constant was a median 6% above that of a method in VASP, and the static one 9%. In this cell, the program warned that the k-points may be too few for this response.", "electronic_dielectric_constant": 13.4, "static_dielectric_constant": 20.5, "mean_born_charges_e": {"As": 0.93, "Se": -1.42, "Te": -0.56}}, "run_times": ["r²SCAN+rVV10 relaxation, perturbation theory with a field and Allen–Feldman sums in our DFT code (101 atoms): 1,245 s on 16 vCPUs (AMD EPYC)."]}